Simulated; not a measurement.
{"formula": "RhGe", "space_group": "P2_13", "property": "orbital make-up of the electronic states", "method": {"name": "r²SCAN, with Löwdin's projections of the states", "program": "our DFT code", "known_error": "In our tests on 61 crystals, our DFT code and VASP agreed within 0.05 eV on a centre and 1 point on a share nine times in ten, but another choice of orbitals often changes a share by 10 to 60% of itself, and typically moves a centre by 0.1 eV, or by 0.3 for an early metal's d and 0.7 for a metal's p."}, "notes": ["Our DFT code projects the states on free atoms' orbitals, made orthogonal by Löwdin's method, and our own script averages over energy, so counts and shares are approximate.", "A shell's centre is the mean energy of the middle 80% of its filled states, over all its element's atoms, and its marks are the means around their 10% and 90% points. Its count includes its share of the bonds, so a formally empty shell has one too.", "Energies are from the Fermi level, and states are counted down to −12 eV, or −17 for Ge 4s and Ge 4p. A shell may have gaps between its marks, so its centre is a mean and needn't be a level. Weight in a distant band can pull a mark far out, and the centre too.", "Densities of states are of both spins, and are converged to about 5%, except beside narrow peaks and in dips. Those at the Fermi level are averaged over about 0.1 eV, so beside a steep edge they take in its tail.", "The rest of the states lies in shells that aren't named, such as most elements' outer s, or in no orbital, as between the atoms. Most metals' empty p shells aren't projected on, so their neighbours' counts and shares take in part of that weight.", "The remaining notes are on the crystal's structure and ground state.", "A real form can lie above another if it is made at high pressure or temperature. DFT can also misrank two forms, as r²SCAN puts rutile above anatase, and hcp Co above bcc."], "structure": {"cell": {"a": 4.906}, "sites": [["Rh", "4a", 0.1172, 0.1172, 0.1172], ["Ge", "4a", 0.8337, 0.8337, 0.8337]], "relaxed_in": "r²SCAN", "starting_structure": "a calculated one from the Materials Project"}, "values": {"filled_shells": {"Rh 4d": {"electrons_per_atom": 8.4, "centre_eV": -2.97, "lower_mark_eV": -5.5, "upper_mark_eV": -0.9}, "Ge 4s": {"electrons_per_atom": 1.4, "centre_eV": -9.4, "lower_mark_eV": -11.6, "upper_mark_eV": -3.9}, "Ge 4p": {"electrons_per_atom": 2.6, "centre_eV": -4.42, "lower_mark_eV": -8.2, "upper_mark_eV": -1.5}}, "states_at_the_fermi_level_per_eV_per_atom": 0.15, "mean_states_per_eV_per_atom_in_ranges_from_the_fermi_level": {"−1.5 to 0 eV": 0.58, "−0.3 to 0 eV": 0.5, "0 to 0.3 eV": 0.1, "0 to 1.5 eV": 0.29}, "shares_at_the_fermi_level_percent": {"Rh 4d": 70, "Ge 4p": 22, "Ge 4s": 5, "the rest": 3}, "states_at_the_fermi_level_per_eV_per_atom_of_its_element": {"Rh 4d": 0.21, "Ge 4s": 0.016, "Ge 4p": 0.067}}, "ground_state": {"method": "r²SCAN", "program": "our DFT code", "energy_above_hull_meV_per_atom": 66, "magnetic_order": "none"}, "notes_on_the_results": {"notes": ["Within 1.5 eV of the Fermi level the density of states, per eV and atom and averaged over about 0.1 eV, is highest (1.00) at the lower end of that range. Within 1.5 eV of the Fermi level it is lowest (0.097) at +0.15 eV.", "The remaining notes are on the crystal's structure and ground state.", "The crystal lies 66 meV per atom above another structure of this formula, a measured one (COD 9008941) in space group Pnma."]}, "run_times": {"this_property": ["Our DFT code, r²SCAN single point with density of states (8 atoms, 7×7×7 k-mesh, 14×14×14 k-mesh for the density of states): 50 s on 4 vCPUs (AMD EPYC)."]}}